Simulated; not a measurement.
{"formula": "TiNbMnFe", "space_group": "P4mm", "property": "altermagnetism and spin splitting", "method": {"name": "r²SCAN", "program": "dft", "known_error": "Its classing of a given order agreed with a second analysis for all 137 antiferromagnets in our tests, so it is as sure as the calculated order and structure."}, "notes": ["The remaining notes are on the crystal's structure and ground state.", "r²SCAN puts the magnetic metals Cr, Fe and Co too low in energy beside many of their compounds, so one that has been made can seem unstable, most of all where that element is among its competing phases.", "r²SCAN can give a metal moments that are too large, or that the real one lacks, and can choose the wrong order."], "structure": {"cell": {"a": 3.021, "c": 5.98}, "sites": [["Ti", "1a", 0, 0, 0], ["Nb", "1a", 0, 0, 0.496], ["Mn", "1b", 0.5, 0.5, 0.2473], ["Fe", "1b", 0.5, 0.5, 0.751]], "relaxed_in": "r²SCAN", "starting_structure": "a calculated one from the Alexandria database"}, "values": {"is_altermagnet": false, "largest_spin_moment_within_a_sphere_μB": 1.24}, "ground_state": {"method": "r²SCAN", "program": "dft", "energy_above_hull_meV_per_atom": 61, "magnetic_order": "antiferromagnetic"}, "notes_on_the_results": {"notes": ["In the calculated order, spins are parallel out to 4.27 Å, and opposed in all of the Fe–Fe pairs at 5.98 Å and in none at 6.04 Å. The real crystal's pattern can be another.", "It isn't an altermagnet, since a translation takes one spin's atoms to the other's, which makes the two spins' bands the same at every k-point. None of the orders that were searched is one."]}}